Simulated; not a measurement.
{"formula": "Ge2O3F2", "space_group": "P-1", "property": "electric field gradients and quadrupole couplings", "method": {"name": "r²SCAN", "program": "dft", "known_error": "In our tests on 74 crystals, 83 quadrupole couplings of various elements lay typically 10% from the measured ones, and within 25% four times in five, though small ones can be far off."}, "notes": ["The gradients are for atoms at rest. Vzz is the tensor's principal value of largest size. A coupling is the size of eQVzz/h, for the isotope's tabulated quadrupole moment Q (Stone, IAEA, INDC(NDS)-0833, 2021). A site's number counts its element's sites in the structure's order.", "The remaining notes are on the crystal's structure and ground state.", "The gap in r²SCAN is typically 20 to 30% too narrow, by our tests."], "structure": {"cell": {"a": 4.57, "b": 5.103, "c": 6.405, "alpha": 101.47, "beta": 109.45, "gamma": 93.33}, "sites": [["Ge", "2i", 0.088, 0.2324, 0.19], ["Ge", "2i", 0.4093, 0.2987, 0.7919], ["O", "2i", 0.1234, 0.1164, 0.8959], ["O", "2i", 0.2873, 0.6262, 0.9039], ["O", "2i", 0.3206, 0.5421, 0.303], ["F", "2i", 0.0981, 0.2371, 0.4977], ["F", "2i", 0.4757, 0.0324, 0.294]], "relaxed_in": "r²SCAN", "starting_structure": "a calculated one from the Open Quantum Materials Database"}, "values": {"sites": {"Ge1": {"Vzz_1e21_V_per_m2": -16.6, "asymmetry": 0.19, "isotope": "73Ge", "quadrupole_coupling_size_MHz": 78.6, "highest_NQR_line_MHz": 13.1}, "Ge2": {"Vzz_1e21_V_per_m2": -9.05, "asymmetry": 0.72, "isotope": "73Ge", "quadrupole_coupling_size_MHz": 42.9, "highest_NQR_line_MHz": 6.84}, "O1": {"Vzz_1e21_V_per_m2": -14.0, "asymmetry": 0.24, "Vzz_axis": "at 85° to its shortest bond (to Ge)", "isotope": "17O", "quadrupole_coupling_size_MHz": 8.69, "highest_NQR_line_MHz": 2.58}, "O2": {"Vzz_1e21_V_per_m2": -13.2, "asymmetry": 0.34, "Vzz_axis": "at 82° to its shortest bond (to Ge)", "isotope": "17O", "quadrupole_coupling_size_MHz": 8.16, "highest_NQR_line_MHz": 2.4}, "O3": {"Vzz_1e21_V_per_m2": 14.6, "asymmetry": 0.59, "Vzz_axis": "at 18° to its shortest bond (to Ge)", "isotope": "17O", "quadrupole_coupling_size_MHz": 9.01, "highest_NQR_line_MHz": 2.55}, "F1": {"Vzz_1e21_V_per_m2": 17.7, "asymmetry": 0.25}, "F2": {"Vzz_1e21_V_per_m2": 16.9, "asymmetry": 0.3}}}, "ground_state": {"method": "r²SCAN", "program": "dft", "energy_above_hull_meV_per_atom": 89, "magnetic_order": "none"}, "notes_on_the_results": {"notes": ["By Löwdin's projections, O1's p orbital along the axis of Vzz holds 1.89 electrons, and the two across it 1.57 each on average; O2's p orbital along the axis of Vzz holds 1.88 electrons, and the two across it 1.58 each on average; O3's p orbital along the axis of Vzz holds 1.45 electrons, and the two across it 1.80 each on average. These counts move charge from anions to cations, so they compare only between sites with like neighbours, and to about 0.03 electron. In our tests such counts followed large changes of a gradient, but not always those of about 10%."]}, "run_times": {"this_property": ["r²SCAN single point with electric field gradients (14 atoms, 280 k-points): 7 s on 16 vCPUs (AMD EPYC).", "r²SCAN single point (14 atoms, 280 k-points): 11 s on 16 vCPUs (AMD EPYC).", "Together these used 4.8 vCPU-minutes."]}}